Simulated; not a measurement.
{"formula": "NaCuCoO4", "space_group": "P2/m", "property": "magnetocrystalline anisotropy and orbital moments", "method": {"name": "r²SCAN with spin–orbit coupling, by second variation with a local stand-in for r²SCAN's exchange–correlation kernel in the spins' response", "program": "dft", "known_error": "On 20 ferromagnetic metals in our tests, given their measured structures and orders, it had the measured easy direction for 15 and the anisotropy constant within a factor of two for 10, but another order can reverse its sign."}, "notes": ["These values belong to the calculated collinear order, which may well not be the real one, and another order would have others.", "The finest k-mesh has 4,320 points, with 54 empty bands and a smearing of 0.1 eV.", "An element's sites are numbered as they come in the structure.", "The remaining notes are on the crystal's structure and ground state.", "r²SCAN binds monovalent Cu in oxides too weakly against divalent Cu and the metal, by about 0.1 eV for each Cu atom in our test against measurement. So it makes Cu₂O unstable against CuO and Cu, though the real one is stable.", "r²SCAN+U can choose the wrong magnetic order, or give one to a crystal that really has none."], "caution": "The crystal's structure or ground state is in some doubt; see the notes after the results.", "values": {"anisotropy_constant_MJ_per_m3": null}, "structure": {"cell": {"a": 4.853, "b": 2.862, "c": 5.709, "beta": 108.15}, "sites": [["Na", "1a", 0, 0, 0], ["Cu", "1f", 0, 0.5, 0.5], ["Co", "1g", 0.5, 0, 0.5], ["O", "2m", 0.2349, 0, 0.6803], ["O", "2n", 0.2727, 0.5, 0.3159]], "relaxed_in": "r²SCAN+U (U = 2.3 eV on Co)", "starting_structure": "a calculated one, made by putting other elements into a structure from the Materials Project or the Crystallography Open Database and relaxing it with the learned potential PET-OMat"}, "ground_state": {"method": "r²SCAN+U", "program": "dft", "energy_above_hull_meV_per_atom": 70, "magnetic_order": "ferromagnetic"}, "notes_on_the_results": {"notes": ["None of the figures below is given as a value, since it is an oxide or a halide that comes out as a metal, which is often false and then spoils the anisotropy.", "Spin–orbit coupling is added to the collinear state by second variation. In r²SCAN the spin moments within atomic spheres are Cu 0.76, Co −0.38, O1 0.16, O2 0.15 μB. Some of those are much larger than the ground state's, so what follows is for another magnetic state than the ground state's values are. This calculation leaves out the U, so its moments and gap differ from the ground state's. The net spin moment gives μ₀M = 0.15 T. The magnetic atoms are taken to be those of Cu.", "The easiest direction comes out as [1 0 −0.48]. Spins along [0.87 0 1] cost 0.216 meV per magnetic atom more, and along b, the hardest, 0.302. The barrier between the first two is K = 0.46 MJ/m³.", "Orbital moments within atomic spheres, in second variation, with the spins along [1 0 −0.48] and then along [0.87 0 1], and positive where parallel to the atom's spin: Cu 0.035 and 0.046; Co 0.035 and 0.007; O1 −0.002 and −0.001 μB.", "The remaining notes are on the crystal's structure and ground state.", "One compound that might be among its lowest competing phases, Cu₅Co₁₉O₃₂ (structure by analogy, space group R3m, with 56 atoms in its primitive cell), went uncalculated, so the energy above the hull may be too low.", "The crystal comes out as a metal with its U, which suits insulators: a U favours moments, and an order of charges or orbitals that would open a gap can be missed."]}, "run_times": {"this_property": ["r²SCAN single point with force-theorem magnetic anisotropy, 2 runs (7 atoms, 540 k-points, spin-polarised): 51 s and 2.4 min (4,320-point k-mesh for the non-self-consistent bands) on 16 vCPUs (Intel Xeon).", "pymatgen, Ewald sums of magnetic dipoles: 1 s on 4 vCPUs (Intel Xeon).", "Together these used 51 vCPU-minutes."]}}